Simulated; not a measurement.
{"formula": "YVW2O8", "space_group": "P2/c", "property": "magnetic ground state among collinear orders", "method": {"name": "r²SCAN+U (U = 1 eV on V and 3 eV on W)", "program": "dft", "known_error": "On oxides and halides with a U in our tests, it told rightly whether a magnet has a net moment or is an antiferromagnet in 158 of 184, missed measured ordered moments by 0.3 μB on average, and gave an order to 10 of 11 that really have none. Its competing phases and elements may have used any of our builds. Put on one zero, their energies agreed within 0.13 meV per atom in nine of ten, but about one magnetic run in fifty ended in another state."}, "notes": ["The moments are spins alone, and a site's is that within a sphere whose radius is about 0.4 of its atom's shortest bond. That holds only a third to three quarters of a 4d or 5d ion's spin.", "A label such as O2 counts that element's sites, in the structure's order.", "The values with spin–orbit coupling rest on a further run, with no atom moved and the spins started along c. All the others leave it out.", "The gap in r²SCAN+U may be too narrow, but a U on Mo or W can also open a gap in a crystal that is really a metal.", "The magnetic orders were compared without spin–orbit coupling, which is strong on W, and can change which is lowest."], "caution": "Some of these results are doubtful; see the notes after them.", "values": {"magnetic_order": "ferromagnetic", "kind_of_order_is_decided_in_this_method": true, "net_moment_μB_per_formula_unit": 4.0, "magnetisation_T": 0.33, "site_moments_μB": {"V": 1.61, "W": 0.42, "O2": -0.03}, "with_spin_orbit": {"sizes_of_spin_moments_μB": {"V": 1.61, "W": 0.41}, "net_spin_moment_μB_per_formula_unit": 3.96}, "without_it_on_the_same_k_points": {"sizes_of_spin_moments_μB": {"V": 1.61, "W": 0.42}, "net_spin_moment_μB_per_formula_unit": 4.0}, "list_of_orders": [{"order": "parallel spins", "energy_meV_per_magnetic_atom": 0}, {"order": "spins opposed in none of the W–W pairs at 3.15 Å, none at 3.24 Å, none of the V–W pairs at 3.59 Å and all at 3.77 Å", "energy_meV_per_magnetic_atom": 6.3}, {"order": "spins opposed in half of the W–W pairs at 3.15 Å, half at 3.24 Å, none of the V–W pairs at 3.59 Å and half at 3.77 Å", "energy_meV_per_magnetic_atom": 6.7}, {"order": "V opposed to W (spins opposed in none of the W–W pairs at 3.15 Å, none at 3.24 Å, all of the V–W pairs at 3.59 Å and all at 3.77 Å)", "energy_meV_per_magnetic_atom": 51}]}, "structure": {"cell": {"a": 5.218, "b": 5.652, "c": 10.764, "beta": 116.05}, "sites": [["Y", "2e", 0, 0.1721, 0.25], ["V", "2f", 0.5, 0.8328, 0.25], ["W", "4g", 0.2407, 0.3373, 0.9952], ["O", "4g", 0.1737, 0.4001, 0.6153], ["O", "4g", 0.251, 0.1131, 0.1227], ["O", "4g", 0.2861, 0.146, 0.8583], ["O", "4g", 0.3279, 0.3818, 0.4075]], "relaxed_in": "r²SCAN+U (U = 1 eV on V and 3 eV on W)", "starting_structure": "a calculated one from the Materials Project"}, "ground_state": {"method": "r²SCAN+U", "program": "dft", "energy_above_hull_meV_per_atom": 64}, "notes_on_the_results": {"notes": ["By their coarse meshes of k-points, the list's energies can be several meV off.", "The pairs that O bridges at over 140° are V–O–W at 3.77 Å (143°).", "This is the lowest state found from 24 collinear starts. The list's distances and energies, per V or W atom, are from rougher runs with fewer k-points, on the structure relaxed from parallel spins. With the two compared states relaxed and with the full k-points, the best other state (spins opposed in all of the W–W pairs at 3.15 Å, all at 3.24 Å, none of V–W at 3.59 Å and none at 3.77 Å) lies 5.9 meV per V or W atom higher. The list leaves out further states, from +7.4 up.", "The electrons with a U may settle in several states, and this is the lowest that a search found in this cell.", "A U works against bonds between atoms of Mo or W, and favours moments in their place. In our tests the U stretched the Mo–Mo pairs of four halides 0.6 to 0.7 Å beyond their measured lengths, which r²SCAN alone missed by 0.2 to 0.3. It stretched two other crystals' by 0.2, and left several as they were. In this crystal, atoms of Mo or W have moments, and their polyhedra share edges or faces. Not all such neighbours really bond. But if these do, their moments, their couplings and the gap may be false, and a form with shorter bonds may be more stable. An oxide may also seem much more stable than it is: of 36 with such moments, the U lowered the energy above the hull in 28, and by over 100 meV per atom in 11."]}}